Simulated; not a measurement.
{"formula": "K2HfSi3O9", "space_group": "P6_3/m", "property": "relaxed structure and formation energy", "method": {"name": "r²SCAN", "program": "dft", "known_error": "On oxides and halides in our tests, it missed measured formation enthalpies by 0.07 eV per atom and volumes by 1% on average. Its competing phases and elements may have used any of our builds. Put on one zero, their energies agreed within 0.13 meV per atom in nine of ten, but about one magnetic run in fifty ended in another state."}, "notes": ["A learned potential took the relaxation's first steps, and DFT finished it. No distortion of lower symmetry was looked for, except any that an order of spins or orbitals brings, so the crystal may be unstable against one.", "The values with spin–orbit coupling rest on a further run, with no atom moved. All the others leave it out.", "The hull is built from a list of measured and predicted phases of these elements, in the same method. Most of those were relaxed by a learned potential and then loosely by DFT, which in a few left the potential's cell as it was.", "In our tests the cohesive energies of 22 transition metals missed by 0.4 eV per atom on average, and a compound carries its elements' errors in proportion.", "A label such as O1 counts that element's sites, in the structure's order.", "The formation energy is relative to bcc K, hcp Hf, diamond Si and O₂ molecules.", "Our list of phases has no other structure of this formula, so none was compared.", "The gap in r²SCAN is typically 20 to 30% too narrow, by our tests."], "values": {"formation_energy_eV_per_atom": -3.082, "energy_above_hull_meV_per_atom": 0, "cohesive_energy_eV_per_atom": 6.26, "band_gap_eV": 5.61, "gap_is_direct": false, "least_direct_gap_eV": 5.78, "density_g_per_cm3": 3.82, "volume_Å3_per_atom": 14.07, "magnetic_order": "none", "formation_energy_with_spin_orbit_eV_per_atom": -3.081, "band_gap_with_spin_orbit_eV": 5.61, "least_direct_gap_with_spin_orbit_eV": 5.77, "dimensions_of_bonding": 3, "is_polar": false, "nearest_neighbours_Å": {"Si–O": 1.6, "Hf–O": 2.07, "K–O": 2.81}, "neighbours": {"K": "12 O at 2.81 to 3.46 Å", "Hf": "6 O at 2.07 Å [HfO₆ octahedron]", "Si": "4 O (2 at 1.60, 1 at 1.64 and 1 at 1.65 Å) [SiO₄ tetrahedron, angles 106 to 117°]", "O1": "2 Si at 1.64 and 1.65 Å (134° apart) and 4 K (2 at 3.24 and 2 at 3.46 Å)", "O2": "1 Si at 1.60 Å, 1 Hf at 2.07 Å (Si–O–Hf 141°) and 2 K at 2.81 and 3.12 Å"}, "shortest_distances_of_other_pairs_Å": {"Si–Si": 3.03, "Hf–Si": 3.47, "K–Si": 3.57, "K–K": 3.98}, "lowest_mixture_of_other_formulas": [{"formula": "K2HfSi2O7", "space_group": "P2_1/c", "share_of_atoms": 0.6, "formation_energy_eV_per_atom": -3.075, "structure_is_by_analogy": true}, {"formula": "K2HfSi6O15", "space_group": "C2/c", "share_of_atoms": 0.4, "formation_energy_eV_per_atom": -3.066, "structure_is_by_analogy": true}], "energy_above_that_mixture_meV_per_atom": -10}, "structure": {"cell": {"a": 6.914, "c": 10.197}, "sites": [["K", "4f", "1/3", "2/3", 0.0549], ["Hf", "2b", 0, 0, 0], ["Si", "6h", 0.385, 0.1246, 0.25], ["O", "6h", 0.4845, 0.3962, 0.25], ["O", "12i", 0.0168, 0.7628, 0.6161]], "relaxed_in": "r²SCAN", "before_relaxation": {"source": "a calculated one from the Open Quantum Materials Database", "space_group": "P6_3/m", "cell": {"a": 6.862, "c": 10.16}, "sites": [["K", "4f", "1/3", "2/3", 0.055], ["Hf", "2b", 0, 0, 0], ["Si", "6h", 0.3836, 0.1198, 0.25], ["O", "6h", 0.4787, 0.3936, 0.25], ["O", "12i", 0.0084, 0.7563, 0.615]]}}, "notes_on_the_results": {"notes": ["Through its 6 O, Hf shares corners with 6 Si. Through its 4 O, Si shares corners with 2 Hf and 2 Si (Si–O–Si 134°). That count leaves out K.", "The relaxed crystal is itself among the listed phases, one from OQMD.", "No moments survive from a start with parallel spins.", "The band gap is indirect, from M to Γ. The least direct gap lies at Γ."]}, "run_times": {"relaxation_and_ground_state": ["The learned potential PET-MAD, first guess at the structure, which DFT may not use (30 atoms): 13 s on 4 vCPUs (Intel Xeon).", "r²SCAN single point, 3 runs (30 atoms): from 16 s (48 k-points, spin-polarised) to 39 s (144 k-points) on 4 vCPUs, summing to 79 s.", "r²SCAN relaxation (30 atoms, 48 k-points, 5 steps): 29 s on 4 vCPUs (Intel Xeon 6975P-C).", "r²SCAN single point with band energies, 2 runs (30 atoms, 48 k-points): 11 s (bands at 10 k-points) and 21 s (bands at 24 k-points) on 16 vCPUs (Intel Xeon).", "r²SCAN+SOC single point with band energies (30 atoms, 18 k-points, bands at 8 k-points): 35 s on 16 vCPUs (Intel Xeon).", "Together these used 26 vCPU-minutes."]}}